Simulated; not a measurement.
{"material": "amorphous Mg₀.₉La₀.₁O₁.₀₅ on Ge", "family": "amorphous insulators on silicon, germanium and other cubic channels", "design": {"channel": "Ge", "host": "Mg", "guest": "La", "share": 0.1, "nitrogen": 0}, "what": "one cell of amorphous Mg₀.₉La₀.₁O₁.₀₅", "formula": "La6Mg55O64", "method": "Quenched from the melt with the learned potential PET-MAD, which also gave the vibrations, and relaxed with its cell in r²SCAN (our DFT code). The gap with vibrations is from one snapshot, so its difference from the gap at rest is noisy. A gap is at Γ. It passes over one filled level for every 20 anions, and up to as many empty ones that are spread over fewer than ten atoms. The optical permittivity is from r²SCAN in VASP.", "check_against_measurements": {"summary": "This method failed its check, against internal photoemission from one group on 12 channels and photoemission from seven groups on silicon. Between channels, a change in the insulator's conduction edge over the channel's valence edge was 0.68 eV off (root mean square), where 0.5 was allowed and predicting no change gives 0.70. A change of insulator was 0.69 eV off for electrons, against 0.64, and 0.87 for holes, against 0.92. Without silica, both were about twice as far off as predicting no change. Against internal photoemission, the conduction edges of insulators other than silica lay 0.5 eV too low on silicon, on average, and 0.5 eV too high on germanium. Barriers for holes were 0.7 eV too high on average, and Al₂O₃'s and HfO₂'s on silicon 0.9 to 2.3 eV too high. Nine of the alloy channels weren't compared, SiGe among them. The channel's gap, which the barrier for electrons subtracts, is unchecked, as are the density, the permittivity and the bonds.", "properties": {}}, "caveats": ["By our own rule, a cell is partly crystallised if its cations' strongest Bragg peak is over half a perfect crystal's. Glassy ones have 0.15 to 0.4 of it, and some lie between.", "The hybrid's gaps of these glasses can miss those of real films by about 2 eV either way. Silica's is 9.9 eV against a measured 8.9 (Afanas'ev and Stesmans, 2000)."], "quench_ps": 14.1, "partly_crystallised": false, "density_g_cm3": 3.416, "optical_permittivity_zz": 3.083, "gap_ev": {"r2scan": 3.43, "hse06": 4.365, "dielectric_dependent_pbe0": 5.773, "dielectric_dependent_pbe0_with_vibrations": 5.505}, "cations": {"La": {"anions_around": 6.667, "median_bond_angstrom": 2.486}, "Mg": {"anions_around": 4.364, "median_bond_angstrom": 2.006}}, "largest_force_left_ev_angstrom": 0.031, "structure_from_learned_potential": {"lattice_angstrom": [[11.567, 0.0, 0.0], [0.0, 11.567, 0.0], [0.0, 0.0, 11.567]], "sites_fractional": [["Mg", 0.1681, 0.3507, 0.4223], ["O", 0.0408, 0.6083, 0.1006], ["Mg", 0.7838, 0.3103, 0.1217], ["O", 0.8126, 0.0106, 0.7719], ["Mg", 0.0032, 0.5109, 0.9545], ["O", 0.1105, 0.1248, 0.9517], ["O", 0.3786, 0.2803, 0.0461], ["Mg", 0.5124, 0.99, 0.2638], ["Mg", 0.6407, 0.0262, 0.7315], ["O", 0.9378, 0.8508, 0.028], ["O", 0.429, 0.6717, 0.7017], ["O", 0.6231, 0.0885, 0.5753], ["Mg", 0.5302, 0.5399, 0.7219], ["La", 0.2853, 0.7059, 0.8477], ["O", 0.5227, 0.3996, 0.8229], ["Mg", 0.0283, 0.1629, 0.4862], ["O", 0.5523, 0.6082, 0.284], ["Mg", 0.0877, 0.7717, 0.058], ["O", 0.6945, 0.5521, 0.7323], ["Mg", 0.2886, 0.2902, 0.6207], ["O", 0.7279, 0.3375, 0.9644], ["O", 0.6699, 0.9697, 0.329], ["O", 0.947, 0.5113, 0.6327], ["Mg", 0.6513, 0.4663, 0.3257], ["O", 0.209, 0.1797, 0.5091], ["O", 0.2007, 0.2869, 0.2651], ["La", 0.8471, 0.2167, 0.8474], ["Mg", 0.3962, 0.5452, 0.3329], ["O", 0.1202, 0.5694, 0.8306], ["O", 0.5352, 0.8235, 0.4714], ["O", 0.0449, 0.9328, 0.5608], ["Mg", 0.8974, 0.0288, 0.6195], ["Mg", 0.9443, 0.7585, 0.8812], ["O", 0.0722, 0.0751, 0.3423], ["Mg", 0.6692, 0.477, 0.8924], ["O", 0.9839, 0.3567, 0.8247], ["La", 0.6983, 0.7303, 0.3622], ["Mg", 0.469, 0.367, 0.4827], ["Mg", 0.946, 0.3434, 0.6446], ["O", 0.7926, 0.8857, 0.5576], ["Mg", 0.1985, 0.7494, 0.4978], ["O", 0.2384, 0.0413, 0.1638], ["Mg", 0.5682, 0.2728, 0.7151], ["Mg", 0.3956, 0.8108, 0.3831], ["O", 0.2437, 0.8954, 0.4166], ["Mg", 0.0703, 0.6221, 0.6711], ["Mg", 0.3749, 0.3814, 0.9043], ["O", 0.1357, 0.4111, 0.0185], ["Mg", 0.8369, 0.9926, 0.3703], ["O", 0.29, 0.4281, 0.5168], ["Mg", 0.0873, 0.3817, 0.1758], ["O", 0.2518, 0.2943, 0.7865], ["Mg", 0.903, 0.3531, 0.324], ["Mg", 0.0715, 0.91, 0.3747], ["Mg", 0.4338, 0.9295, 0.0391], ["O", 0.6601, 0.2152, 0.1866], ["O", 0.869, 0.9989, 0.2063], ["O", 0.8719, 0.6, 0.9159], ["O", 0.0943, 0.8092, 0.2302], ["O", 0.6454, 0.3258, 0.4321], ["O", 0.9971, 0.3364, 0.4704], ["Mg", 0.9359, 0.7942, 0.5289], ["Mg", 0.8529, 0.5854, 0.748], ["O", 0.4601, 0.7951, 0.9468], ["O", 0.0539, 0.67, 0.4752], ["O", 0.1957, 0.7389, 0.6618], ["Mg", 0.3799, 0.0531, 0.7752], ["Mg", 0.2118, 0.5596, 0.0592], ["O", 0.6044, 0.863, 0.7247], ["O", 0.3497, 0.54, 0.9591], ["O", 0.2713, 0.5299, 0.216], ["Mg", 0.7278, 0.2096, 0.524], ["Mg", 0.3681, 0.5771, 0.5678], ["Mg", 0.6476, 0.9456, 0.4982], ["Mg", 0.8226, 0.9522, 0.9438], ["Mg", 0.2458, 0.1234, 0.3247], ["Mg", 0.2244, 0.0072, 0.5649], ["O", 0.9894, 0.1739, 0.6715], ["O", 0.7747, 0.5555, 0.443], ["O", 0.8601, 0.1189, 0.4766], ["O", 0.3907, 0.981, 0.6197], ["Mg", 0.1192, 0.631, 0.2758], ["O", 0.4471, 0.2517, 0.6008], ["O", 0.4185, 0.8527, 0.2175], ["La", 0.4627, 0.6583, 0.0942], ["Mg", 0.5972, 0.7595, 0.8604], ["O", 0.5249, 0.503, 0.5579], ["Mg", 0.2686, 0.1492, 0.0332], ["Mg", 0.7672, 0.6897, 0.0153], ["O", 0.194, 0.0179, 0.7403], ["O", 0.7612, 0.8049, 0.8887], ["Mg", 0.1209, 0.1693, 0.7823], ["Mg", 0.4727, 0.8259, 0.6303], ["O", 0.7847, 0.44, 0.227], ["O", 0.3407, 0.026, 0.9379], ["O", 0.6194, 0.6193, 0.972], ["O", 0.1079, 0.8286, 0.8804], ["O", 0.5592, 0.0187, 0.1018], ["O", 0.9471, 0.2829, 0.1745], ["O", 0.7979, 0.7028, 0.1814], ["O", 0.7853, 0.1024, 0.0061], ["Mg", 0.554, 0.2389, 0.3103], ["La", 0.0225, 0.0997, 0.147], ["La", 0.5653, 0.1951, 0.0022], ["O", 0.7456, 0.308, 0.6649], ["Mg", 0.0968, 0.8689, 0.712], ["O", 0.9043, 0.8355, 0.3678], ["Mg", 0.1801, 0.9782, 0.9058], ["O", 0.0144, 0.4936, 0.3017], ["O", 0.4585, 0.3837, 0.3083], ["O", 0.4383, 0.116, 0.3544], ["O", 0.2541, 0.7417, 0.0644], ["O", 0.9336, 0.7466, 0.7084], ["Mg", 0.8942, 0.5645, 0.1964], ["Mg", 0.775, 0.8397, 0.719], ["O", 0.5399, 0.1317, 0.8101], ["Mg", 0.9523, 0.5329, 0.4651], ["Mg", 0.3342, 0.3622, 0.1921], ["Mg", 0.143, 0.4016, 0.8485], ["Mg", 0.2499, 0.8735, 0.1993], ["Mg", 0.9106, 0.8332, 0.1975], ["Mg", 0.7175, 0.0534, 0.1656], ["Mg", 0.6984, 0.4665, 0.5739], ["Mg", 0.4608, 0.1038, 0.5253], ["O", 0.3271, 0.6645, 0.4307]]}, "structure_after_r2scan": {"lattice_angstrom": [[11.456, -0.187, -0.178], [-0.187, 11.652, 0.007], [-0.178, 0.007, 11.637]], "sites_fractional": [["Mg", 0.1509, 0.3888, 0.4074], ["O", 0.0464, 0.5974, 0.1024], ["Mg", 0.7817, 0.3179, 0.122], ["O", 0.8153, 0.0097, 0.7736], ["Mg", 0.9979, 0.5029, 0.9506], ["O", 0.1074, 0.1224, 0.9495], ["O", 0.3805, 0.2807, 0.0438], ["Mg", 0.511, 0.9959, 0.2675], ["Mg", 0.6388, 0.0226, 0.7318], ["O", 0.955, 0.8588, 0.03], ["O", 0.4257, 0.6649, 0.693], ["O", 0.6221, 0.0866, 0.5768], ["Mg", 0.5285, 0.5365, 0.7122], ["La", 0.2873, 0.7022, 0.8429], ["O", 0.5207, 0.3964, 0.8136], ["Mg", 0.0314, 0.1661, 0.49], ["O", 0.5548, 0.6127, 0.2787], ["Mg", 0.0992, 0.7674, 0.0604], ["O", 0.6941, 0.5478, 0.7278], ["Mg", 0.2838, 0.2873, 0.6133], ["O", 0.724, 0.3367, 0.9639], ["O", 0.6719, 0.9708, 0.3281], ["O", 0.9396, 0.5097, 0.6321], ["Mg", 0.6565, 0.4729, 0.3266], ["O", 0.2126, 0.1632, 0.5133], ["O", 0.1968, 0.2973, 0.2697], ["La", 0.8443, 0.2172, 0.8484], ["Mg", 0.4051, 0.543, 0.3294], ["O", 0.1189, 0.568, 0.8286], ["O", 0.5341, 0.8228, 0.4718], ["O", 0.0441, 0.9344, 0.5645], ["Mg", 0.8971, 0.0298, 0.6212], ["Mg", 0.9453, 0.7597, 0.8862], ["O", 0.062, 0.0729, 0.3441], ["Mg", 0.6668, 0.4745, 0.8875], ["O", 0.9725, 0.3659, 0.8259], ["La", 0.7017, 0.7387, 0.3597], ["Mg", 0.4675, 0.3642, 0.4787], ["Mg", 0.9414, 0.3436, 0.6462], ["O", 0.7891, 0.8823, 0.5616], ["Mg", 0.1946, 0.746, 0.4965], ["O", 0.2311, 0.0594, 0.1742], ["Mg", 0.5681, 0.2691, 0.7144], ["Mg", 0.3949, 0.8041, 0.38], ["O", 0.2426, 0.8927, 0.417], ["Mg", 0.0654, 0.6272, 0.6698], ["Mg", 0.3759, 0.376, 0.8961], ["O", 0.1315, 0.4033, 0.0137], ["Mg", 0.8446, 0.9996, 0.3635], ["O", 0.2843, 0.4263, 0.5126], ["Mg", 0.0862, 0.3875, 0.1715], ["O", 0.2471, 0.2962, 0.7803], ["Mg", 0.9009, 0.3481, 0.326], ["Mg", 0.0669, 0.9103, 0.3848], ["Mg", 0.4264, 0.9214, 0.0476], ["O", 0.6642, 0.2154, 0.1889], ["O", 0.8672, 0.9949, 0.1987], ["O", 0.8723, 0.6, 0.9169], ["O", 0.1019, 0.8051, 0.2325], ["O", 0.6545, 0.331, 0.4348], ["O", 0.9941, 0.3376, 0.4721], ["Mg", 0.93, 0.7967, 0.5341], ["Mg", 0.8539, 0.5825, 0.7499], ["O", 0.4625, 0.7963, 0.9492], ["O", 0.0421, 0.6761, 0.4947], ["O", 0.1976, 0.746, 0.6607], ["Mg", 0.379, 0.0428, 0.7815], ["Mg", 0.2144, 0.5499, 0.0448], ["O", 0.6037, 0.8593, 0.7304], ["O", 0.3513, 0.5315, 0.9474], ["O", 0.2849, 0.5251, 0.2031], ["Mg", 0.7282, 0.209, 0.5266], ["Mg", 0.3641, 0.5742, 0.5573], ["Mg", 0.6498, 0.9492, 0.4951], ["Mg", 0.8291, 0.9532, 0.9491], ["Mg", 0.2375, 0.1416, 0.3363], ["Mg", 0.2237, 0.0003, 0.5709], ["O", 0.9912, 0.1777, 0.673], ["O", 0.773, 0.5653, 0.4411], ["O", 0.8577, 0.119, 0.4783], ["O", 0.3918, 0.9755, 0.6258], ["Mg", 0.1508, 0.6305, 0.2563], ["O", 0.4457, 0.2525, 0.5974], ["O", 0.4075, 0.8614, 0.2214], ["La", 0.4603, 0.6497, 0.0871], ["Mg", 0.598, 0.7607, 0.8659], ["O", 0.5225, 0.5067, 0.5444], ["Mg", 0.2677, 0.1493, 0.0346], ["Mg", 0.7686, 0.6818, 0.0166], ["O", 0.1961, 0.0147, 0.7455], ["O", 0.766, 0.8044, 0.896], ["Mg", 0.1251, 0.1634, 0.7804], ["Mg", 0.473, 0.8224, 0.6293], ["O", 0.7912, 0.4441, 0.2316], ["O", 0.3395, 0.0253, 0.9464], ["O", 0.6173, 0.615, 0.9671], ["O", 0.1138, 0.8226, 0.8807], ["O", 0.5545, 0.0185, 0.1055], ["O", 0.9447, 0.2863, 0.1762], ["O", 0.8066, 0.7016, 0.1807], ["O", 0.7828, 0.1015, 0.0049], ["Mg", 0.5606, 0.2426, 0.3112], ["La", 0.0192, 0.1059, 0.1448], ["La", 0.5624, 0.1889, 0.0022], ["O", 0.7461, 0.3036, 0.6685], ["Mg", 0.095, 0.8654, 0.7144], ["O", 0.9041, 0.8407, 0.3687], ["Mg", 0.1752, 0.9761, 0.9095], ["O", 0.0349, 0.4973, 0.3118], ["O", 0.4646, 0.3838, 0.3063], ["O", 0.4423, 0.1206, 0.3578], ["O", 0.2586, 0.7192, 0.0555], ["O", 0.9325, 0.7482, 0.7138], ["Mg", 0.9057, 0.5688, 0.2042], ["Mg", 0.7747, 0.8392, 0.7236], ["O", 0.5407, 0.1278, 0.8098], ["Mg", 0.9471, 0.5388, 0.4674], ["Mg", 0.3359, 0.359, 0.1896], ["Mg", 0.1393, 0.4008, 0.8442], ["Mg", 0.2445, 0.9049, 0.2347], ["Mg", 0.9191, 0.8344, 0.1964], ["Mg", 0.7163, 0.0541, 0.1635], ["Mg", 0.7, 0.4678, 0.5698], ["Mg", 0.4565, 0.1021, 0.5289], ["O", 0.3128, 0.6578, 0.416]]}, "run_times": ["r²SCAN and HSE06 on the channel's crystal in our DFT code (8 atoms): 44 s on 16 vCPUs (Intel Xeon).", "melt, quench and vibrations of the glass with PET-MAD, 6 runs (125 atoms): 1,093 to 1,283 s each on 4 vCPUs (Intel Xeon).", "r²SCAN relaxation of the glass in our DFT code, 6 runs (125 atoms): 181 to 916 s each on 16 vCPUs (AMD EPYC, Intel Xeon).", "levels of the glass in our DFT code, once with HSE06 and twice with dielectric-dependent PBE0, 6 runs (125 atoms): 374 to 967 s each on 16 vCPUs (AMD EPYC, Intel Xeon).", "melt and quench of the insulator on the channel with PET-MAD, 10 runs (258 atoms): 1,084 to 1,801 s each on 16 vCPUs (AMD EPYC).", "r²SCAN relaxation of the stack in our DFT code, 10 runs (258 atoms): 306 to 829 s each on 16 vCPUs (Intel Xeon)."]}